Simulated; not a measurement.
{"formula": "InSn2I5", "space_group": "I4/mcm", "property": "electric field gradients and quadrupole couplings", "method": {"name": "r²SCAN+rVV10", "program": "dft", "known_error": "In our tests on 74 crystals, 83 quadrupole couplings of various elements lay typically 10% from the measured ones, and within 25% four times in five, though small ones can be far off."}, "notes": ["The gradients are for atoms at rest. Vzz is the tensor's principal value of largest size. A coupling is the size of eQVzz/h, for the isotope's tabulated quadrupole moment Q (Stone, IAEA, INDC(NDS)-0833, 2021). A site's number counts its element's sites in the structure's order.", "Spin–orbit coupling is left out, which can move the gradients at and beside In, Sn and I. In our tests it moved some heavy elements' by next to nothing, and Bi's in Bi₂Se₃ by over half.", "The remaining notes are on the crystal's structure and ground state.", "The gap of a halide in r²SCAN+rVV10 is typically 25 to 35% too narrow, by our tests.", "With spin–orbit coupling a gap in r²SCAN+rVV10 is usually too narrow, so it needn't be nearer the real one than the gap without."], "structure": {"cell": {"a": 8.766, "c": 15.226}, "sites": [["In", "4a", 0, 0, 0.25], ["Sn", "8h", 0.1724, 0.6724, 0], ["I", "4c", 0, 0, 0], ["I", "16l", 0.159, 0.659, 0.3584]], "relaxed_in": "r²SCAN+rVV10", "starting_structure": "a calculated one from the Materials Project"}, "values": {"sites": {"In": {"Vzz_1e21_V_per_m2": 0.78, "asymmetry": 0.0, "isotope": "115In", "quadrupole_coupling_size_MHz": 14.5, "highest_NQR_line_MHz": 2.42}, "Sn": {"Vzz_1e21_V_per_m2": 9.41, "asymmetry": 0.59}, "I1": {"Vzz_1e21_V_per_m2": -31.2, "asymmetry": 0.0, "Vzz_axis": "along c", "isotope": "127I", "quadrupole_coupling_size_MHz": 520, "highest_NQR_line_MHz": 156}, "I2": {"Vzz_1e21_V_per_m2": 22.5, "asymmetry": 0.05, "Vzz_axis": "towards a neighbouring Sn", "isotope": "127I", "quadrupole_coupling_size_MHz": 375, "highest_NQR_line_MHz": 112}}}, "ground_state": {"method": "r²SCAN+rVV10", "program": "dft", "energy_above_hull_meV_per_atom": 12, "magnetic_order": "none"}, "notes_on_the_results": {"notes": ["By Löwdin's projections, I1's p orbital along the axis of Vzz holds 1.87 electrons, and the two across it 1.65 each on average; I2's p orbital along the axis of Vzz holds 1.63 electrons, and the two across it 1.80 each on average. These counts move charge from anions to cations, so they compare only between sites with like neighbours, and to about 0.03 electron. In our tests such counts followed large changes of a gradient, but not always those of about 10%."]}, "run_times": {"this_property": ["r²SCAN+rVV10 single point with electric field gradients (16 atoms, 75 k-points): 30 s on 4 vCPUs (AMD EPYC).", "r²SCAN+rVV10 single point (16 atoms, 75 k-points): 45 s on 4 vCPUs (AMD EPYC).", "Together these used 5.0 vCPU-minutes."]}}